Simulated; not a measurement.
{"formula": "Ag2ZnAuF6", "space_group": "P-1", "property": "magnetic ground state among collinear orders", "method": {"name": "r²SCAN", "program": "dft", "known_error": "On insulators without a U in our tests, it told rightly whether a magnet has a net moment or is an antiferromagnet in 124 of 135, missed measured ordered moments by 0.4 μB on average, and gave an order to 9 of 22 that really have none. Its competing phases and elements may have used any of our builds. Put on one zero, their energies agreed within 0.13 meV per atom in nine of ten, but about one magnetic run in fifty ended in another state."}, "notes": ["The moments are spins alone, and a site's is that within a sphere whose radius is about 0.4 of its atom's shortest bond.", "A label such as F1 counts that element's sites, in the structure's order.", "The values with spin–orbit coupling rest on a further run, with no atom moved and the spins started along c. All the others leave it out."], "caution": "Some of these results are doubtful; see the notes after them.", "structure": {"cell": {"a": 5.18, "b": 5.426, "c": 5.809, "alpha": 62.75, "beta": 71.72, "gamma": 88.35}, "sites": [["Ag", "2i", 0.2959, 0.7001, 0.523], ["Zn", "1a", 0, 0, 0], ["Au", "1e", 0.5, 0.5, 0], ["F", "2i", 0.1063, 0.6012, 0.1896], ["F", "2i", 0.2664, 0.0888, 0.6436], ["F", "2i", 0.2835, 0.1303, 0.1119]], "relaxed_in": "r²SCAN", "starting_structure": "a calculated one from the Alexandria database"}, "values": {"magnetic_order": "antiferromagnetic", "kind_of_order_is_decided_in_this_method": true, "net_moment_μB_per_formula_unit": 0.0, "site_moments_μB": {"Au": [0.52, -0.52], "F1": [0.1, -0.1], "F3": [0.07, -0.07]}, "with_spin_orbit": {"sizes_of_spin_moments_μB": {"Au": 0.51}}, "without_it_on_the_same_k_points": {"sizes_of_spin_moments_μB": {"Au": 0.52}}, "list_of_orders": [{"order": "the ground state's order (spins opposed in none of the Au–Au pairs at 5.18 Å, all at 5.43 Å, none at 5.81 Å and all at 5.86 Å)", "energy_meV_per_magnetic_atom": -2.5}, {"order": "spins opposed in none of the Au–Au pairs at 5.18 Å, all at 5.43 Å, all at 5.81 Å and none at 5.86 Å", "energy_meV_per_magnetic_atom": -2.3}, {"order": "spins opposed in none of the Au–Au pairs at 5.18 Å, none at 5.43 Å, all at 5.81 Å and all at 5.86 Å", "energy_meV_per_magnetic_atom": -1.9}, {"order": "spins opposed in all of the Au–Au pairs at 5.18 Å, none at 5.43 Å, none at 5.81 Å and none at 5.86 Å", "energy_meV_per_magnetic_atom": -1.5}, {"order": "parallel spins", "energy_meV_per_magnetic_atom": 0}]}, "ground_state": {"method": "r²SCAN", "program": "dft", "energy_above_hull_meV_per_atom": 80}, "notes_on_the_results": {"notes": ["By their coarse meshes of k-points, the list's energies can be several meV off.", "Spins are parallel out to 5.18 Å, and opposed in all of the Au–Au pairs at 5.43 Å and in none at 5.81 Å. The spins form alternating (010) layers, 4.8 Å apart.", "This is the lowest state found from nine collinear starts. The list's distances and energies, per Au, are from rougher runs with fewer k-points, on the structure relaxed from parallel spins. With the full k-points, and relaxed only where that promised a gain, this state lies 2.5 meV per Au below parallel spins. Relaxing this order promised next to no gain, so its structure is the one to which the parallel start relaxed. The list leaves out further states, from −1.2 up.", "Without a U, the gap in r²SCAN of a compound with moments on an open d shell can be several times too narrow."]}}